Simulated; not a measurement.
{"formula": "Ga(NH3)3F3", "space_group": "P2_1/c", "property": "effective masses", "method": {"name": "r²SCAN+rVV10 without spin–orbit coupling or phonons, as the bare bands' conductivity masses, averaged over each edge's carriers at 300 K", "program": "The DFT code and BoltzTraP2 26.3.1"}, "notes": ["A carrier's mass is the harmonic mean over directions.", "The distance to the next band is the least at one k-point, among the states within 0.1 eV of the edge.", "Values are capped at 50 mₑ. A heavier mass is only rough, and the interpolation's noise can make it far too light.", "Coordinates of k are in the reciprocal axes of the conventional cell.", "The remaining notes are on the crystal's structure and ground state.", "In a crystal of molecules, the gap in r²SCAN+rVV10 was typically 35 to 45% narrower than by G₀W₀ in our tests."], "caution": "Some of these results are doubtful; see the notes after them.", "values": {"electron_mass_mₑ": 0.5, "electron_masses_by_direction_mₑ": {"at 9° from a": 0.51, "across that direction": 0.49}, "electron_density_of_states_mass_mₑ": 0.49, "effective_density_of_conduction_states_at_300_K_per_cm3": 8.7e+18, "conduction_bottom_at": "Γ", "distance_to_the_next_conduction_band_eV": 2.1, "hole_mass_mₑ": 20, "hole_masses_by_direction_mₑ": {"along b": 9.1, "along a": 29, "normal to the ab plane": "over 50"}, "hole_density_of_states_mass_mₑ": 18, "effective_density_of_valence_states_at_300_K_per_cm3": 1.9e+21, "valence_top_at": "zone-boundary point k = (0, 0.5, 0.5)", "distance_to_the_next_valence_band_eV": 0.0}, "structure": {"cell": {"a": 8.401, "b": 7.222, "c": 8.062, "beta": 90.67}, "sites": [["Ga", "2a", 0, 0, 0], ["Ga", "2d", 0.5, 0, 0.5], ["N", "4e", 0.0666, 0.2268, 0.5085], ["N", "4e", 0.2211, 0.5717, 0.4158], ["N", "4e", 0.4161, 0.5255, 0.7636], ["H", "4e", 0.0105, 0.1578, 0.6022], ["H", "4e", 0.0419, 0.1569, 0.401], ["H", "4e", 0.186, 0.2095, 0.5285], ["H", "4e", 0.2274, 0.5884, 0.2897], ["H", "4e", 0.2573, 0.6927, 0.4712], ["H", "4e", 0.2946, 0.541, 0.7632], ["H", "4e", 0.3021, 0.0283, 0.946], ["H", "4e", 0.4374, 0.0889, 0.1923], ["H", "4e", 0.4621, 0.6343, 0.699], ["F", "4e", 0.0778, 0.5293, 0.7251], ["F", "4e", 0.3017, 0.5912, 0.0778], ["F", "4e", 0.4204, 0.2502, 0.5036]], "relaxed_in": "r²SCAN+rVV10", "starting_structure": "a calculated one from the Materials Project"}, "ground_state": {"method": "r²SCAN+rVV10", "program": "dft", "energy_above_hull_meV_per_atom": 0, "magnetic_order": "none"}, "notes_on_the_results": {"notes": ["Holes, whose edge lies at the zone-boundary point k = (0, 0.5, 0.5): 9.12 mₑ along b, 28.8 along a and 110 normal to the ab plane, with a harmonic mean of 19.6. Their density-of-states mass, with all bands and valleys, is 17.9 mₑ. Two bands meet at the edge, to within 5 meV."], "on_the_method": {"known_error": "We have no test on crystals of molecules or on bands as narrow as its holes', whose masses depend strongly on the functional, and whose real carriers often hop as small polarons."}}, "run_times": {"this_property": ["r²SCAN+rVV10 single point with band energies, 5 runs (64 atoms, 24 k-points): from 17 s (bands at 39 k-points) to 47 s (bands at 320 k-points) on 16 vCPUs (AMD EPYC), summing to 2.8 min.", "BoltzTraP2, band interpolation and Boltzmann transport (64 atoms, 3 bands, 358 irreducible k-points): 3 s on 4 vCPUs (AMD EPYC).", "Together these used 45 vCPU-minutes."]}}